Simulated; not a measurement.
{"formula": "GdNiSb2", "space_group": "P4/nmm", "property": "magnetic ground state among collinear orders", "method": {"name": "r²SCAN", "program": "dft", "known_error": "On compounds whose moments are Gd's in our tests, it told rightly whether a magnet has a net moment or is an antiferromagnet in 74 of 88, and gave a net moment to 14 of the 68 antiferromagnets. Its competing phases and elements may have used one too. Put on one zero, their energies agreed within 0.13 meV per atom in nine of ten, but about one magnetic run in fifty ended in another state."}, "notes": ["The moments are spins alone, and a site's is that within a sphere whose radius is about 0.4 of its atom's shortest bond.", "The values with spin–orbit coupling rest on a further run, with no atom moved and the spins started along c. All the others leave it out.", "r²SCAN can choose the wrong magnetic order in a metal."], "caution": "Some of these results are doubtful; see the notes after them.", "structure": {"origin_choice": 2, "cell": {"a": 4.348, "c": 9.557}, "sites": [["Gd", "2c", 0.25, 0.25, 0.2396], ["Ni", "2a", 0.75, 0.25, 0], ["Sb", "2b", 0.75, 0.25, 0.5], ["Sb", "2c", 0.25, 0.25, 0.8646]], "relaxed_in": "r²SCAN", "starting_structure": "a calculated one from the Open Quantum Materials Database"}, "values": {"magnetic_order": "antiferromagnetic", "kind_of_order_is_decided_in_this_method": true, "net_moment_μB_per_formula_unit": 0.0, "site_moments_μB": {"Gd": [7.1, -7.1]}, "with_spin_orbit": {"sizes_of_spin_moments_μB": {"Gd": 7.07}}, "without_it_on_the_same_k_points": {"sizes_of_spin_moments_μB": {"Gd": 7.1}}, "list_of_orders": [{"order": "the ground state's order (spins opposed in none of the Gd–Gd pairs at 4.34 Å, all at 5.51 Å and all at 5.87 Å)", "energy_meV_per_magnetic_atom": -10.8}, {"order": "spins opposed in none of the Gd–Gd pairs at 4.34 Å, all at 5.51 Å and none at 5.87 Å", "energy_meV_per_magnetic_atom": -7.5}, {"order": "spins opposed in half of the Gd–Gd pairs at 4.34 Å, half at 5.51 Å and half at 5.87 Å", "energy_meV_per_magnetic_atom": -7.5}, {"order": "spins opposed in all of the Gd–Gd pairs at 4.34 Å, half at 5.51 Å and half at 5.87 Å", "energy_meV_per_magnetic_atom": -6.7}, {"order": "parallel spins", "energy_meV_per_magnetic_atom": 0}]}, "ground_state": {"method": "r²SCAN", "program": "dft", "energy_above_hull_meV_per_atom": 54}, "notes_on_the_results": {"notes": ["By their coarse meshes of k-points, the list's energies can be several meV off.", "Spins are parallel out to 4.35 Å, and opposed in all of the Gd–Gd pairs at 5.52 Å and in all at 5.85 Å. The spins form alternating (001) layers, 4.6 to 5.0 Å apart.", "This is the lowest state found from six collinear starts. The list's distances and energies, per Gd, are from rougher runs with fewer k-points, on the structure relaxed from parallel spins. With the two compared states relaxed and with the full k-points, this state lies 10.3 meV per Gd below parallel spins. The list leaves out further states, from −4.9 up."]}}